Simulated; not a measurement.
{"formula": "C9H5ClCrO3", "space_group": "P2_12_12_1", "property": "Bader charges", "method": {"name": "r²SCAN+rVV10, with Bader's analysis of the density", "program": "our DFT code", "known_error": "In our tests on over 100 crystals, our DFT code's and VASP's mean charges of an element differed by 0.01 e in the median, and by about 0.3 e at most, in perchlorates, where our DFT code's match a calculation with all the electrons."}, "notes": ["Sites are numbered by element in the order of the structure's list, and are given only where an element's atoms differ by 0.05 e or more.", "A Bader charge is not an oxidation state: in a salt it's usually smaller, and in an alloy it also counts how the atoms share the space.", "Our own script averages the atoms' charges, and gives any maximum of the density on a bond between two like atoms of a non-metal or metalloid to those atoms.", "The remaining notes are on the crystal's structure and ground state.", "In a crystal of molecules, the gap in r²SCAN+rVV10 was typically 35 to 45% narrower than by G₀W₀ in our tests."], "values": {"mean_charges_e": {"Cr": 1.18, "H": 0.13, "C": 0.23, "O": -1.23, "Cl": -0.19}, "charges_of_unlike_sites_e": {"H1": 0.12, "H2": 0.11, "H3": 0.1, "H4": 0.15, "H5": 0.15, "C1": -0.11, "C2": -0.11, "C3": -0.11, "C4": -0.08, "C5": -0.07, "C6": -0.03, "C7": 0.86, "C8": 0.85, "C9": 0.86}, "mean_basin_volumes_Å3": {"Cr": 8.9, "H": 5.9, "C": 10.2, "O": 19.4, "Cl": 31.0}}, "structure": {"cell": {"a": 7.022, "b": 10.532, "c": 11.928}, "sites": [["Cr", "4a", 0.1507, 0.026, 0.4344], ["H", "4a", 0.0115, 0.2637, 0.3261], ["H", "4a", 0.0266, 0.1128, 0.6619], ["H", "4a", 0.0963, 0.2885, 0.5282], ["H", "4a", 0.1361, 0.4155, 0.9044], ["H", "4a", 0.1546, 0.5692, 0.2399], ["C", "4a", 0.0167, 0.6049, 0.9249], ["C", "4a", 0.0249, 0.6902, 0.1142], ["C", "4a", 0.0224, 0.2046, 0.4997], ["C", "4a", 0.1089, 0.4932, 0.9612], ["C", "4a", 0.1195, 0.5803, 0.1525], ["C", "4a", 0.1594, 0.483, 0.0753], ["C", "4a", 0.1596, 0.9987, 0.0359], ["C", "4a", 0.174, 0.9172, 0.8345], ["C", "4a", 0.1967, 0.8683, 0.3791], ["O", "4a", 0.0389, 0.0123, 0.1011], ["O", "4a", 0.0614, 0.8821, 0.7702], ["O", "4a", 0.2283, 0.7693, 0.3411], ["Cl", "4a", 0.2257, 0.6525, 0.6221]], "relaxed_in": "r²SCAN+rVV10", "starting_structure": "a measured one from the Crystallography Open Database"}, "ground_state": {"method": "r²SCAN+rVV10", "program": "our DFT code", "energy_above_hull_meV_per_atom": 403, "magnetic_order": "none"}, "run_times": {"this_property": ["Our DFT code, r²SCAN+rVV10 single point with Bader charges (76 atoms, 54 k-points): 92 s on 16 vCPUs (Intel Xeon)."]}}